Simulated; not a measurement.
{"formula": "Cu2AsPO7", "space_group": "Cm", "property": "altermagnetism and spin splitting", "method": {"name": "r²SCAN+U (U = 3 eV on Cu)", "program": "dft", "known_error": "Its classing of a given order agreed with a second analysis for all 137 antiferromagnets in our tests, so it is as sure as the calculated order and structure."}, "notes": ["In the calculated order, spins are opposed in all of the Cu–Cu pairs at 3.08 Å and in none at 3.63 Å. The real crystal's pattern can be another.", "The remaining notes are on the crystal's structure and ground state.", "In our tests on ten oxides and oxychlorides of divalent Cu, the gap in r²SCAN with a U missed measured ones by 0.4 eV on average, and was from 1.0 too narrow to 0.4 too wide.", "r²SCAN+U can choose the wrong magnetic order, or give one to a crystal that really has none."], "caution": "The crystal's structure or ground state is in some doubt; see the notes after the results.", "structure": {"cell": {"a": 6.963, "b": 8.175, "c": 4.748, "beta": 110.02}, "sites": [["Cu", "4b", 0, 0.1882, 0], ["As", "2a", 0.2807, 0, 0.6212], ["P", "2a", 0.6903, 0, 0.4389], ["O", "2a", 0.1112, 0, 0.2711], ["O", "2a", 0.5217, 0, 0.5933], ["O", "2a", 0.8893, 0, 0.7197], ["O", "4b", 0.1798, 0.3457, 0.2605], ["O", "4b", 0.2703, 0.1689, 0.8126]], "relaxed_in": "r²SCAN+U (U = 3 eV on Cu)", "starting_structure": "a calculated one from the Open Quantum Materials Database"}, "values": {"is_altermagnet": false, "largest_spin_moment_within_a_sphere_μB": 0.75, "best_other_order_less_best_altermagnet_meV_per_magnetic_atom": -7.4}, "ground_state": {"method": "r²SCAN+U", "program": "dft", "energy_above_hull_meV_per_atom": 10, "magnetic_order": "antiferromagnetic"}, "notes_on_the_results": {"notes": ["It isn't an altermagnet, since a translation takes one spin's atoms to the other's, which makes the two spins' bands the same at every k-point. Of the orders that were searched, the best altermagnet lies 7.4 meV per Cu higher. That compares the best order of each sort on the structure and k-points of the search's rougher runs, and so leaves out what each gains by relaxing.", "The remaining notes are on the crystal's structure and ground state.", "The crystal's relaxation moved far from the starting structure."]}}